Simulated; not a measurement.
{"formula": "Sr2YPdO6", "space_group": "Fm-3m", "property": "Bader charges", "method": {"name": "r²SCAN, with Bader's analysis of the density", "program": "our DFT code", "known_error": "In our tests on over 100 crystals, our DFT code's and VASP's mean charges of an element differed by 0.01 e in the median, and by about 0.3 e at most, in perchlorates, where our DFT code's match a calculation with all the electrons."}, "notes": ["A Bader charge is not an oxidation state: in a salt it's usually smaller, and in an alloy it also counts how the atoms share the space.", "Our own script averages the atoms' charges, and gives any maximum of the density on a bond between two like atoms of a non-metal or metalloid to those atoms.", "Electrons between the atoms, as in an electride, count as an atom's unless the density has a maximum there.", "The remaining notes are on the crystal's structure and ground state.", "Without a U, r²SCAN can turn an insulating oxide or halide with moments into a metal.", "r²SCAN can give a metal moments that are too large, or that the real one lacks, and can choose the wrong order."], "caution": "The crystal's structure or ground state is in some doubt; see the notes after the results.", "structure": {"cell": {"a": 8.211}, "sites": [["Sr", "8c", 0.25, 0.25, 0.25], ["Y", "4a", 0, 0, 0], ["Pd", "4b", 0.5, 0.5, 0.5], ["O", "24e", 0.2634, 0, 0]], "relaxed_in": "r²SCAN", "starting_structure": "a calculated one from the Alexandria database"}, "values": {"mean_charges_e": {"Sr": 1.65, "Y": 2.17, "Pd": 1.7, "O": -1.19}, "mean_basin_volumes_Å3": {"Sr": 17.4, "Y": 11.2, "Pd": 9.8, "O": 13.8}}, "ground_state": {"method": "r²SCAN", "program": "our DFT code", "energy_above_hull_meV_per_atom": 89, "magnetic_order": "ferromagnetic"}, "notes_on_the_results": {"notes": ["The remaining notes are on the crystal's structure and ground state.", "The Pd ions lie on a symmetry axis and, by a rough count from the net moment, may have their d level partly filled. Uniform strains that split it led to no clearly lower state, but no run started from a Jahn–Teller distortion that alternates from ion to ion. So r²SCAN could have missed a gap that needs such a distortion, or an order of the orbitals or charges."]}, "run_times": {"this_property": ["Our DFT code, r²SCAN single point with Bader charges (10 atoms, 9×9×9 k-mesh, spin-polarised): 32 s on 4 vCPUs (Intel Xeon)."]}}